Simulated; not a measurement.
{"formula": "Li2MoO4", "space_group": "R-3", "property": "sound speeds, the Debye temperature, and rough estimates of the thermal conductivity", "method": {"name": "Christoffel's equation for sound, starting from the crystal as relaxed in r²SCAN", "program": "VASP 6.6.1", "run_in": "r²SCAN", "by_quantity": ["Debye temperature, longitudinal speed of sound, transverse speed of sound: r²SCAN, from the elastic constants"], "in_general": "The elastic constants, from strained cells in the ground state's own method, give the speeds and the Debye temperature. Cahill's model gives the conductivity of a glass, and Slack's formula a rough one for the crystal, with no scattering calculated and the anharmonicity guessed from Poisson's ratio. In our test on 51 measured crystals, with r²SCAN's elastic constants, Slack's was typically off by a factor of 2.6, either way. The ground state's own program gives the stresses. Our own scripts fit the elastic constants to them, and apply the published formulas."}, "caution": "Some of these results are doubtful; see the notes after them.", "structure": {"cell": {"a": 14.334, "c": 9.541}, "sites": [["Li", "18f", 0.019, 0.2115, 0.4139], ["Li", "18f", 0.0224, 0.2135, 0.0849], ["Mo", "18f", 0.019, 0.2148, 0.7494], ["O", "18f", 0.0014, 0.3281, 0.7481], ["O", "18f", 0.0872, 0.2133, 0.5954], ["O", "18f", 0.089, 0.2149, 0.9029], ["O", "18f", 0.0985, 0.209, 0.2497]], "relaxed_in": "r²SCAN", "starting_structure": "a measured one from the Crystallography Open Database"}, "values": {"longitudinal_sound_speed_of_a_polycrystal_in_km/s": 4.93, "shear_sound_speed_of_a_polycrystal_in_km/s": 2.48, "Debye_mean_of_the_sound_speeds_in_km/s": 2.75, "highest_sound_speed_in_any_direction_in_km/s": 5.61, "lowest_sound_speed_in_any_direction_in_km/s": 2.25, "acoustic_impedance_of_a_polycrystal_in_MRayl": 15.1, "Debye_temperature_from_the_elastic_constants_in_K": 344, "least_lattice_thermal_conductivity_at_300_K_by_Cahill's_model_in_W/(m_K)": 0.88, "lattice_thermal_conductivity_at_300_K_by_Slack's_formula_in_W/(m_K)": 0.5}, "notes_on_the_results": {"notes": ["Sound, from the elastic constants by VASP's r²SCAN: in a polycrystal 4.93 km/s lengthwise and 2.48 in shear, from a bulk modulus of 49.3 GPa, a shear modulus of 18.8 GPa and a density of 3.06 g/cm³. Its acoustic impedance is 15.1 MRayl.", "The three waves' speeds in km/s are 4.88, 2.38 and 2.25 along a; 5.61, 2.38 and 2.38 along c. Over all directions they range from 2.25 to 5.61.", "Debye temperature: 344 K, from a mean speed of 2.75 km/s, which is over the single crystal's directions and weights the slowest waves most.", "Cahill's model gives 0.88 W/(m K) at 300 K for the conductivity that its lattice would have as a glass, which is roughly the least that it could have.", "Slack's formula gives 0.51 W/(m K) at 300 K, for 42 atoms in the primitive cell and a Grüneisen parameter of 1.98, which is only guessed from Poisson's ratio, 0.33. No scattering of phonons was calculated. That is under the value for a glass, so one of the two estimates has failed here."]}, "run_times": {"this_calculation": ["The learned potential PET-OMat, finite-difference Hessian to precondition DFT's relaxation, 5 runs (42 atoms): 12 to 29 s each on 4 vCPUs (AMD EPYC), summing to 2.1 min.", "VASP, r²SCAN relaxation in a fixed cell for the elastic constants, 4 runs (42 atoms, 32 k-points): from 37 min (6 steps) to 91 min (7 steps) on 32 vCPUs, summing to 3.7 h.", "VASP, r²SCAN relaxation in a fixed cell for the elastic constants (42 atoms, 32 k-points, 5 steps): 39 min on 16 vCPUs (AMD EPYC).", "Together these used 129 vCPU-hours."]}}